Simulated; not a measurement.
{"formula": "Ba2GeTe5", "space_group": "Cm", "property": "refractive index and optical absorption", "method": {"name": "r²SCAN+rVV10 by independent particles, moved to HSE06's gap, without excitons, local fields, phonons or spin–orbit coupling", "program": "dft", "known_error": "In our tests on 54 crystals with direct gaps over 1.2 eV, it missed the refractive index measured below the gap by 3% on average, while Abbe numbers were about a quarter too high, and absorption near the edge was often only half the measured."}, "notes": ["Local fields, which are strong in a molecule or a molecular ion, would lower the index most along its bonds, and can halve the birefringence. If p, d or f levels of Te form a band edge, spin–orbit coupling mixes them, which can brighten a weak or forbidden transition, though not one that parity forbids, and can shrink the spread between polarisations.", "Coordinates of k are in the reciprocal axes of the conventional cell."], "caution": "The crystal's structure or ground state is in some doubt; see the notes after the results.", "structure": {"cell": {"a": 8.946, "b": 11.41, "c": 7.585, "beta": 128.61}, "sites": [["Ba", "4b", 0, 0.2466, 0], ["Ge", "2a", 0.1248, 0, 0.6368], ["Te", "2a", 0.3028, 0, 0.0665], ["Te", "2a", 0.3904, 0, 0.5703], ["Te", "2a", 0.7367, 0, -0.0049], ["Te", "4b", 0.4813, 0.2909, 0.5161]], "relaxed_in": "r²SCAN+rVV10", "starting_structure": "a calculated one from the Alexandria database"}, "values": {"refractive_index_at_long_wavelengths": 3.15, "electronic_permittivity": 9.94, "refractive_index_at_589_nm": 3.22, "refractive_index_at_589_nm_by_polarisation": {"at 3° from a": 2.82, "along b": 3.1, "nearly perpendicular to the ab plane": 3.73}, "birefringence_at_long_wavelengths": 0.827, "birefringence_at_589_nm": 0.914, "abbe_number": null, "onset_of_direct_absorption_at_1_per_μm_eV": 0.91, "onset_above_band_gap_eV": 0.25, "onset_of_direct_absorption_at_10_per_μm_eV": 1.51, "direct_absorption_at_589_nm_per_μm": 17, "efficiency_of_an_ideal_solar_cell_0.5_μm_thick_by_direct_absorption_percent": 17.1}, "ground_state": {"method": "r²SCAN+rVV10", "program": "dft", "energy_above_hull_meV_per_atom": 90, "magnetic_order": "none"}, "notes_on_the_results": {"notes": ["Every transition is moved up by 0.35 eV, which makes the least direct gap 0.83 eV, as in HSE06. The band gap in HSE06 is 0.65 eV, and without phonons nothing is absorbed between the two.", "The transition across r²SCAN+rVV10's least direct gap, at the zone-boundary point k = (0, 0, 0.5), is weak: its Kane energy 2|p|²/m is 0.17 eV, as a mean over polarisations. The first transition at that point whose mean Kane energy is 1 eV or more lies 0.71 eV higher.", "Some polarisation reaches 1 per μm at 0.84 eV, and at 1.53 eV all of them do, a spread of 0.69 eV. The first polarisation lies along b and the last at 58° from c, 90° apart.", "Up to 8 eV, the mean ε₂, smoothed by 0.1 eV, has a peak of 11 at 4.9 eV.", "Light of 589 nm lies above the direct gap, so the index there is the real part of a complex one, which we haven't tested and which can change fast with the wavelength. The mean index doesn't rise from 656 nm to 486, where it is 3.17 and 3.04, so it has no Abbe number.", "Sunlight (AM1.5G) offers 61.1 mA/cm² above the band gap of 0.65 eV, of which a film 500 nm thick on a mirror, with no reflection at its front, absorbs 49.4 by direct transitions. With only the radiative loss of a perfect absorber with that gap, a film's efficiency would be 17.1%.", "The onsets share the error of HSE06's gap. In our tests on 27 semiconductors to which it gave under 1 eV, HSE06 missed the measured gap by 0.2 eV on average.", "The remaining notes are on the crystal's structure and ground state.", "The crystal lies 90 meV per atom above another structure of this formula, one built by analogy with a form of Ba₂SnTe₅, in space group Pnma.", "In r²SCAN+rVV10, a gap as narrow as this crystal's is often half the real one, or less."]}, "run_times": {"this_property": ["HSE06 single point with band energies (8 atoms, 60 k-points, bands at 5 k-points): 27 s on 16 vCPUs (AMD EPYC).", "r²SCAN+rVV10 single point with independent-particle optics (8 atoms, 105 k-points, 119 bands, k·p interpolation between the k-points): 1.7 min on 4 vCPUs (AMD EPYC).", "r²SCAN+rVV10 single point with independent-particle optics (8 atoms, 105 k-points, 1 k-point for the optics, 22 empty bands): 63 s on 4 vCPUs (AMD EPYC).", "Together these used 18 vCPU-minutes."]}}